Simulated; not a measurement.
{"formula": "U2O2Cl4F", "space_group": "Cmmm", "property": "effective masses", "method": {"name": "r²SCAN+U without spin–orbit coupling or phonons, as the bare bands' conductivity masses, averaged over each edge's carriers at 300 K", "program": "The DFT code and BoltzTraP2 26.3.1"}, "notes": ["A carrier's mass is the harmonic mean over directions.", "The distance to the next band is the least at one k-point, among the states within 0.1 eV of the edge.", "The masses are averaged over magnetic domains.", "The moments are held in their order, which a real crystal may have lost at 300 K. Another order, even of nearly the same energy, can halve or double a heavy mass.", "Values are capped at 50 mₑ. A heavier mass is only rough, and the interpolation's noise can make it far too light.", "These masses can depend strongly on the U, and with the same U two codes differed by a quarter in one of our tests. Real carriers in such a crystal may hop as small polarons, which are left out.", "In reality an actinide's 5f bands are much changed by spin–orbit coupling and by correlation, which are left out, so the figures for any edge that is made of them are only a rough guide.", "The remaining notes are on the crystal's structure and ground state.", "The ground state's moments on uranium are the spins alone, without the orbital moments that spin–orbit coupling brings. The real moments on uranium, and their order, may be quite different, or they may vanish.", "In our tests on UO₂, CeO₂ and CeF₃, the gap in r²SCAN+U was about 1 to 3 eV too narrow (against the measured gaps in Chen and Kaltsoyannis, J. Phys. Chem. C 126, 11426, 2022; Lukens et al., Chemical Science, 2023; and Itoh et al., Journal of Luminescence, 2009).", "r²SCAN+U can choose the wrong magnetic order, or give one to a crystal that really has none."], "caution": "Some of these results are doubtful; see the notes after them.", "structure": {"cell": {"a": 8.4, "b": 12.581, "c": 4.12}, "sites": [["U", "4i", 0, 0.184, 0], ["O", "4j", 0, 0.1826, 0.5], ["Cl", "8p", 0.1871, 0.3691, 0], ["F", "2a", 0, 0, 0]], "relaxed_in": "r²SCAN+U (U = 1 eV on uranium)", "starting_structure": "a calculated one, made by putting other elements into a structure from the Materials Project or the Crystallography Open Database and relaxing it with the learned potential PET-OMat"}, "values": {"electron_mass_mₑ": 3.1, "electron_masses_by_direction_mₑ": {"along b": 1.5, "along a": 3.4, "along c": "over 50"}, "electron_density_of_states_mass_mₑ": 9.0, "effective_density_of_conduction_states_at_300_K_per_cm3": 6.8e+20, "distance_to_the_next_conduction_band_of_its_spin_eV": 0.98, "hole_mass_mₑ": 3.9, "hole_masses_by_direction_mₑ": {"along b": 2.0, "along a": 3.8, "along c": "over 50"}, "hole_density_of_states_mass_mₑ": 8.4, "effective_density_of_valence_states_at_300_K_per_cm3": 6.1e+20, "distance_to_the_next_valence_band_of_its_spin_eV": 0.92}, "ground_state": {"method": "r²SCAN+U", "program": "dft", "energy_above_hull_meV_per_atom": 35, "magnetic_order": "antiferromagnetic"}, "notes_on_the_results": {"notes": ["Electrons: 1.51 mₑ along b, 3.35 along a and 1800 along c, with a harmonic mean of 3.12. Their density-of-states mass, with all bands and valleys, is 9.00 mₑ. At the edge's own wavevector, the next band of its spin lies 1.09 eV higher. Among the states within 0.1 eV of the edge, that vertical distance falls to about 0.98 eV.", "Holes: 2.00 mₑ along b, 3.80 along a and 300 along c, with a harmonic mean of 3.91. Their density-of-states mass, with all bands and valleys, is 8.44 mₑ. At the edge's own wavevector, the next band of its spin lies 1.03 eV lower. Among the states within 0.1 eV of the edge, that vertical distance falls to about 0.92 eV.", "The gap of these bands, 0.11 eV, is well under HSE06's, 1.32, so their edges may be other states than the real ones, or have other shapes.", "The magnetic cell is twice as large as the crystal's primitive cell. That folds the bands, so the next band can be the same one, brought from another wavevector.", "The remaining notes are on the crystal's structure and ground state.", "An order of the f orbitals shifts atoms by up to 0.04 Å, which is averaged out in the structure that is given."], "on_the_method": {"known_error": "We have no test on magnets or on bands as narrow as its electrons' and holes', whose masses depend strongly on the functional and the U, and whose real carriers often hop as small polarons."}}, "run_times": {"this_property": ["r²SCAN+U single point with band energies, 6 runs (18 atoms, 216 k-points, spin-polarised): from 78 s (bands at 1 k-point) to 8.5 min (bands at 320 k-points) on 16 vCPUs, summing to 29 min.", "BoltzTraP2, band interpolation and Boltzmann transport (18 atoms, 4 bands, 473 irreducible k-points): 4 s on 4 vCPUs (Intel Xeon).", "Together these used 7.6 vCPU-hours."]}}